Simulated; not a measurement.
{"formula": "Mo2MnFe3", "space_group": "P6_3/mmc", "property": "Bader charges", "method": {"name": "r²SCAN, with Bader's analysis of the density", "program": "our DFT code", "known_error": "In our tests on over 100 crystals, our DFT code's and VASP's mean charges of an element differed by 0.01 e in the median, and by about 0.3 e at most, in perchlorates, where our DFT code's match a calculation with all the electrons."}, "notes": ["A Bader charge is not an oxidation state: in a salt it's usually smaller, and in an alloy it also counts how the atoms share the space.", "Our own script averages the atoms' charges, and gives any maximum of the density on a bond between two like atoms of a non-metal or metalloid to those atoms.", "Electrons between the atoms, as in an electride, count as an atom's unless the density has a maximum there.", "The remaining notes are on the crystal's structure and ground state.", "r²SCAN puts the magnetic metals Cr, Fe and Co too low in energy beside many of their compounds, so one that has been made can seem unstable, most of all where that element is among its competing phases.", "A non-collinear magnetic order, of which none was calculated, may be lower.", "r²SCAN can give a metal moments that are too large, or that the real one lacks, and can choose the wrong order."], "caution": "The crystal's structure or ground state is in some doubt; see the notes after the results.", "values": {"mean_charges_e": {"Mo": 0.27, "Mn": 0.11, "Fe": -0.21}, "mean_basin_volumes_Å3": {"Mo": 15.7, "Mn": 11.3, "Fe": 11.8}}, "structure": {"cell": {"a": 4.749, "c": 7.993}, "sites": [["Mo", "4f", "1/3", "2/3", 0.0619], ["Mn", "2a", 0, 0, 0], ["Fe", "6h", 0.8296, 0.6592, 0.25]], "relaxed_in": "r²SCAN", "starting_structure": "a calculated one from the Open Quantum Materials Database"}, "ground_state": {"method": "r²SCAN", "program": "our DFT code", "energy_above_hull_meV_per_atom": 144, "magnetic_order": "ferrimagnetic", "kind_of_order_is_decided_in_this_method": false}, "notes_on_the_results": {"notes": ["The remaining notes are on the crystal's structure and ground state.", "The magnetic order is undecided, since the lowest states are too close to rank with confidence.", "In its magnetic order, a distortion shifts atoms by up to 0.06 Å, which is averaged out in the structure that is given."]}, "run_times": {"this_property": ["Our DFT code, r²SCAN single point with Bader charges (12 atoms, 847 k-points, spin-polarised): 48 s on 16 vCPUs (AMD EPYC)."]}}